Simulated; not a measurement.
{"formula": "ScZrNiRu", "space_group": "F-43m", "property": "magnetic ground state among collinear orders", "method": {"name": "r²SCAN", "program": "dft", "known_error": "On metals of V to Ni other than oxides and halides in our tests, it told rightly whether a magnet has a net moment or is an antiferromagnet in 82 of 96, made strong magnets' net moments 14% too large on average, and gave moments to 13 of 22 that have no magnetic order. Its competing phases and elements may have used any of our builds. Put on one zero, their energies agreed within 0.13 meV per atom in nine of ten, but about one magnetic run in fifty ended in another state."}, "notes": ["The moments are spins alone, and a site's is that within a sphere whose radius is about 0.4 of its atom's shortest bond.", "Plain r²SCAN's moments in the antiferromagnetic metals that we tested were about right where the measured ones are large, but 1 to 2 μB too high where those are about 2 μB or less. Plain r²SCAN also gives moments, small or large, to many metals that have no magnetic order."], "caution": "Some of these results are doubtful; see the notes after them.", "values": {"magnetic_order": "antiferromagnetic", "kind_of_order_is_decided_in_this_method": true, "net_moment_μB_per_formula_unit": 0.0, "site_moments_μB": {"Ni": [0.33, -0.33]}, "list_of_orders": [{"order": "the ground state's order (spins opposed in half of the Ni–Ni pairs at 4.53 Å)", "energy_meV_per_magnetic_atom": -3.6}, {"order": "no moments", "energy_meV_per_magnetic_atom": 0}]}, "structure": {"cell": {"a": 6.41}, "sites": [["Sc", "4a", 0, 0, 0], ["Zr", "4b", 0.5, 0.5, 0.5], ["Ni", "4c", 0.25, 0.25, 0.25], ["Ru", "4d", 0.75, 0.75, 0.75]], "relaxed_in": "r²SCAN", "starting_structure": "a calculated one from the Alexandria database"}, "ground_state": {"method": "r²SCAN", "program": "dft", "energy_above_hull_meV_per_atom": 52}, "notes_on_the_results": {"notes": ["By their coarse meshes of k-points, the list's energies can be several meV off.", "Spins are opposed in half of the Ni–Ni pairs at 4.53 Å and in all at 6.41 Å. The spins form alternating (111) layers, 3.7 Å apart. Only some starts reach its moments, and DFT often gives such a metal moments that the real one lacks, so this one's may not be real.", "This is the lowest state found from five collinear starts. The list's distances and energies, per Ni, are from rougher runs with fewer k-points, on the structure relaxed from parallel spins. With the full k-points, and relaxed only where that promised a gain, this state lies 4.6 meV per Ni below the state without moments. Relaxing this order promised next to no gain, so its structure is the one to which the parallel start relaxed."]}}